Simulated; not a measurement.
{"formula": "RbVBr3", "space_group": "P6_3cm", "property": "altermagnetism and spin splitting", "method": {"name": "r²SCAN+U+rVV10 (U = 1 eV on V)", "program": "dft", "known_error": "Its classing of a given order agreed with a second analysis for all 137 antiferromagnets in our tests, and r²SCAN overstated the largest splitting by 40% in the one metal that we set against photoemission (Yang et al., arXiv:2405.12575)."}, "notes": ["These values belong to the calculated collinear order, which may well not be the real one, and another order would have others.", "In the calculated order, spins are opposed in all of the V1–V1 pairs at 3.14 Å and in all of the V2–V2 pairs at 3.14 Å. An element's sites are numbered as they come in the structure. The real crystal's pattern can be another.", "The remaining notes are on the crystal's structure and ground state.", "In our tests on five chlorides and bromides, the gap in r²SCAN with a U was up to 1.5 eV too narrow.", "r²SCAN+U+rVV10 can choose the wrong magnetic order, or give one to a crystal that really has none."], "values": {"is_altermagnet": true, "largest_spin_moment_within_a_sphere_μB": 2.54, "wave_type": "g", "mean_splitting_in_the_top_1_eV_of_filled_states_eV": 0.002, "mean_splitting_in_the_bottom_1_eV_of_empty_states_eV": 0.007, "largest_splitting_in_those_filled_states_eV": 0.024, "is_clearly_below_other_sorts_of_order": false, "best_other_order_less_best_altermagnet_meV_per_magnetic_atom": 0.0}, "measured": ["Measured: ordered moment 1.53 μB (for V, neutron diffraction)."], "structure": {"cell": {"a": 12.774, "c": 6.287}, "sites": [["Rb", "6c", 0.3342, 0, 0], ["V", "2a", 0, 0, 0.2056], ["V", "4b", "1/3", "2/3", 0.2742], ["Br", "6c", 0.1656, 0, 0.455], ["Br", "12d", 0.1679, 0.5008, 0.5245]], "relaxed_in": "r²SCAN+U+rVV10 (U = 1 eV on V)", "starting_structure": "a measured one from the Crystallography Open Database"}, "ground_state": {"method": "r²SCAN+U+rVV10", "program": "dft", "energy_above_hull_meV_per_atom": 0, "magnetic_order": "antiferromagnetic"}, "notes_on_the_results": {"notes": ["It is an altermagnet, of g-wave type. No translation or inversion takes one spin's atoms to the other's, but a glide reflection does. So the two spins' bands are split, with a sign that changes across four surfaces through Γ. Of the orders that were searched, the best that isn't an altermagnet lies within 0.5 meV per V of it, which is too close to rank. That compares the best order of each sort on the structure and k-points of the search's rougher runs, and so leaves out what each gains by relaxing. The two oppose about the same shares of the near pairs of spins, so a list of orders by those shares may show them as one. An order that alternates from cell to cell is no altermagnet. For each of the 3 distinct ways to double the cell, the one that is most like this order was also run, with no atom moved from this order's own relaxed structure. The lowest of those, which alternates across the (100) planes, lies within 0.5 meV per V of it, which is too close to rank. The energy that is given for the best other order counts the lowest of the doubled cells too.", "The splittings leave out spin–orbit coupling, and are between each band and the same band of the other spin at its k-point. A mean splitting is over a mesh of 251 k-points that is skewed to keep off the planes where symmetry allows no splitting. The largest splitting found in the top 1 eV of the filled states is 0.024 eV, between −0.16 and −0.14 eV from the valence top, at a point near k = (0.26, 0.18, 0.4). Bands are paired in order of energy, which understates a splitting where they cross. Here k is in the reciprocal axes of the conventional cell."]}, "run_times": {"this_property": ["r²SCAN+U+rVV10 single point with band energies (30 atoms, 54 k-points, bands at 125 k-points, spin-polarised): 5.4 min on 16 vCPUs (AMD EPYC).", "r²SCAN+U+rVV10 single point, 4 runs (spin-polarised): from 48 s (30 atoms, 96 k-points) to 3.2 min (60 atoms, 48 k-points) on 16 vCPUs (AMD EPYC), summing to 7.5 min.", "Together these used 3.5 vCPU-hours."]}}